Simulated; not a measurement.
{"material": "amorphous SiO₂/largely crystalline HfO₂ with an oxide layer of 75% Sn and 25% Ce", "family": "dipole layers between amorphous silica and largely crystalline hafnia", "design": {"dopant": "Sn", "codopant": "Ce", "share": 25}, "added_cations_1e14_per_cm2": {"Ce": 1.81, "Sn": 5.44}, "method": "Learned potentials made this structure. NEP89 quenched the two films, and PET-MAD relaxed them, and then, with every mass set to 25 u, melted the middle of the stack at 5000 K, held it at 3200 K for 4.5 ps, cooled it to 1400 K in 9 ps and then to 100 K, and relaxed it. r²SCAN in our DFT code at 500 eV (PAW, Γ point, dipole correction) then relaxed it for up to 12 steps, towards 0.12 eV/Å. Atoms tagged 0 stayed where the potentials put them, and those tagged 2 moved as one body. The undoped stacks' and crystalline oxides' values were calculated beforehand in our DFT code, with the same PAW files. A threshold shift is the vacuum step of a blank, which is the same stack with a layer of HfO₂, less this stack's.", "check_against_measurements": {"summary": "This method missed its check against measured shifts twice. At first, against the stack with no layer, only three of La, Al, Y, Mg and Sc had the right sign, where four were asked. The blank was brought in after that, and Ti, Ta, Sr and three lanthanides were tried, the last with Y standing in for them in the melt. Differences between layers were then 0.32 V off (root mean square), where 0.25 was allowed and predicting no change gives 0.44. Against the blank, ten of the 11 shifts were too negative, and two of the three measured as positive weren't reproduced. The most negative shift was about twice the largest reported for it, and for the four new elements with negative measured shifts, differences were no better than predicting none. So the check supports a large change's direction, and not its size. Most measured doses are unknown, and two values are inferred from abstracts. The other elements, and the gap, thickness and energy, are unchecked.", "properties": {"threshold shift": {"bar": "missed, with differences between layers 0.32 V off, where 0.25 was allowed and predicting no change gives 0.44, and two of three measured positive shifts not reproduced", "least_change_taken_as_resolved": "0.75 V"}}}, "limits": "There is no silicon channel, gate metal or fixed charge, and the layer was put at the interface by hand. The potentials have no explicit long-range electrostatics. PET-MAD's energies favour large dipoles more than r²SCAN's do, so it probably exaggerates differences between layers. The slab's free faces can set its gap. The melt's height is fixed by an assumed volume for each oxide, which the added thickness mostly repeats.", "zero_of_the_shifts": "The blank only adds HfO₂ to HfO₂, which should shift nothing, yet its vacuum step lies 0.26 ± 0.05 V from that of the stack with no layer, for an unknown cause. So the zero of these shifts is unsure by about that much, and those from the blank were mostly more negative than the measured ones. This layer's mean shift is negative from the blank and positive from the stack with no layer, so the calculation doesn't show which way it moves a threshold.", "cells": 120, "threshold_shift_V": {"mean": -0.17, "standard_error": 0.061}, "added_thickness_angstrom": {"mean": 2.841, "standard_error": 0.024}, "slab_gap_r2SCAN_plus_HSE06_opening_eV": {"mean": 2.899, "standard_error": 0.038}, "energy_per_cation_from_crystalline_oxide_eV": {"mean": 0.749, "standard_error": 0.032}, "single_cells_shifts_V": [-0.29, 0.51, -0.88, -0.31, -0.39, 0.37, -1.05, -0.74, 0.12, -0.49, -0.44, -0.51, 0.06, 0.62, 0.09, -0.19, -1.02, 0.39, 0.26, -1.37, 0.11, 0.15, -0.27, -1.01, 1.06, -1.49, -0.49, 0.09, -0.53, -0.73, -0.34, -0.44, -0.13, -0.5, -0.22, 0.07, 0.46, 0.12, 0.15, -0.52, -0.54, -0.05, 0.19, 0.73, 0.06, 1.59, 0.66, -0.81, -0.48, -0.09, 0.98, -0.58, -0.21, 0.09, 0.23, 0.08, -0.84, -0.65, 0.6, -0.99, -1.48, 0.3, 0.95, -1.46, 0.05, -1.08, 0.77, -0.46, 0.23, -0.23, -0.44, 0.02, 0.5, 0.21, 0.4, 0.11, -0.63, -1.17, -0.57, -0.42, 0.13, 1.19, -0.78, 0.01, -0.44, 0.32, 0.6, -0.41, 0.67, -0.56, -1.3, -0.56, -0.14, -0.82, -1.03, -1.2, -0.41, 0.28, 0.26, -0.52, 0.09, 0.88, 0.53, -1.54, 0.34, -0.2, -0.6, 1.56, -0.39, 0.38, -0.79, -0.55, -2.08, -0.08, -0.29, 0.8, 0.17, -0.71, -0.1, 1.01], "report": "Means over 120 cells, each ± its standard error. Learned potentials melted, quenched and relaxed them, and r²SCAN relaxed their middles further.\nLeft out: 8 because the gap was under 0.2 eV.\nThreshold shift from the blank: −0.17 ± 0.06 V. Single cells scatter by 0.67 V, with quartiles of −0.56, −0.19 and +0.24 V.\nThat is a dipole of −0.06 ± 0.02 D for each added cation, counted positive where the hafnia's side is positive.\nFrom the stack with no layer, the shift would be +0.11 ± 0.07 V. The check against measurements didn't settle which zero is better. The two zeros give opposite signs here.\nFormal ionic charges on the same atoms, with no electronic screening, would give −1.30 ± 0.31 V from the blank.\nIn 3 of the cells, HSE06 at fixed atoms moves the shift by −0.03 ± 0.02 V. That isn't included.\nNo measured shift was compared for Ce.\nNo measured shift was compared for Sn.\nCe: effective coordination number 4.6, with Ce–O bonds of 2.21 Å. Of its oxygens, 34% also bind Si and 53% Hf. Its depths have a standard deviation of 2.3 Å.\nSn: effective coordination number 4.9, with Sn–O bonds of 2.03 Å. Of its oxygens, 36% also bind Si and 55% Hf. Its depths have a standard deviation of 2.1 Å.\nAgainst the stack with no layer, Si–O–Si bridges change by −2.8 ± 0.2 a cell, and oxygens on just one Si by +5.9 ± 0.4. Against the blank, whose HfO₂ itself opens about two bridges, they change by −0.8 ± 0.2 and +1.8 ± 0.4.\nCells with an O–O bond: 3.\nThickness added to the stack with no layer: +2.84 ± 0.02 Å. The melt was held 2.84 Å taller, by an assumed 39.1 Å³ for each added cation with its oxygen, so this thickness mostly repeats an input.\nGap of the whole slab: 2.90 ± 0.04 eV, against 5.09 in the blank. It is r²SCAN's mean of 1.35 eV, plus the 1.55 eV that HSE06 adds in 3 of the cells.\nIn r²SCAN the highest filled state lies 93% on O, with 32% in the two unmelted outer layers. In r²SCAN the lowest empty state lies 93% on Ce, 6% on O, with 0% in the two unmelted outer layers. A state's shares are as our DFT code divides it among the atoms, and another division would give other shares.\nEnergy to take in a cation from CeO₂ (space group 225, relaxed in r²SCAN in VASP) and SnO₂ (space group 136, relaxed in r²SCAN in VASP): +0.75 ± 0.03 eV. It includes what the fast quench leaves in the glass.\nr²SCAN's root mean square force on the melted atoms was 0.23 eV/Å before it relaxed them. The largest force left in a cell has a median of 0.10 eV/Å, and is at most 4.70.", "run_times": ["melt and quench of 2 cells with the learned potential PET-MAD, 64 runs (168 atoms): 2,030 to 7,468 s each on 4 vCPUs (AMD EPYC, Intel Xeon).", "r²SCAN relaxation in our DFT code, 128 runs (168 atoms): 374 to 7,427 s each on 16 vCPUs (AMD EPYC, Intel Xeon).", "HSE06 single point in our DFT code, 3 runs (168 atoms): 549 to 1,929 s each on 16 vCPUs (AMD EPYC, Intel Xeon)."]}